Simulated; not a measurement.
{"formula": "C5H6ClNO5", "space_group": "P-1", "property": "spin–orbit splittings at the band edges", "method": {"name": "r²SCAN with spin–orbit coupling", "program": "dft", "known_error": "In our tests on 11 semiconductors with no atom heavier than tellurium, r²SCAN's split-off energies were typically 5% under the measured ones (in Carrier and Wei, arXiv:cond-mat/0403409), while its gaps are usually too narrow, and its spin splittings have had only one test against measurement (Sakano et al., arXiv:1205.3005)."}, "notes": ["The bands, and so the gap, were made self-consistent with spin–orbit coupling, with no atom moved.", "The crystal has an inversion, which with time reversal keeps every level twofold, so no band's spins are split.", "Coordinates of k are in the reciprocal axes of the conventional cell.", "The remaining notes are on the crystal's structure and ground state.", "In a crystal of molecules, the gap in r²SCAN+rVV10 was typically 35 to 45% narrower than by G₀W₀ in our tests."], "values": {"r²SCAN_gap_without_the_coupling_eV": 3.2, "r²SCAN_gap_with_the_coupling_eV": 3.2, "valence_top_at": "near k = (−0.5, 0.08, 0.42)", "conduction_bottom_at": "zone-boundary point k = (0, 0, 0.5)", "valence_spin_splitting_meV": 0, "valence_spin_splitting_coefficient_α_eV_Å": 0, "conduction_spin_splitting_meV": 0, "conduction_spin_splitting_coefficient_α_eV_Å": 0}, "structure": {"cell": {"a": 5.048, "b": 8.094, "c": 8.948, "alpha": 99.46, "beta": 93.11, "gamma": 104.77}, "sites": [["C", "2i", 0.0347, 0.2642, 0.0732], ["C", "2i", 0.0334, 0.7472, 0.6257], ["C", "2i", 0.1279, 0.6408, 0.852], ["C", "2i", 0.1594, 0.1651, 0.1499], ["C", "2i", 0.1605, 0.6442, 0.6984], ["H", "2i", 0.0631, 0.2645, 0.9543], ["H", "2i", 0.0548, 0.7603, 0.5085], ["H", "2i", 0.2013, 0.0842, 0.3513], ["H", "2i", 0.2306, 0.5648, 0.9121], ["H", "2i", 0.287, 0.0866, 0.0999], ["H", "2i", 0.3863, 0.4851, 0.6743], ["O", "2i", 0.2097, 0.8146, 0.2939], ["O", "2i", 0.3102, 0.5572, 0.6146], ["O", "2i", 0.3329, 0.1286, 0.5932], ["O", "2i", 0.4165, 0.0835, 0.8446], ["O", "2i", 0.4885, 0.6307, 0.2055], ["N", "2i", 0.1189, 0.1633, 0.2966], ["Cl", "2i", 0.4887, 0.8099, 0.2663]], "relaxed_in": "r²SCAN+rVV10", "starting_structure": "a measured one from the Crystallography Open Database"}, "ground_state": {"method": "r²SCAN+rVV10", "program": "dft", "energy_above_hull_meV_per_atom": 628, "magnetic_order": "none"}, "notes_on_the_results": {"notes": ["Without the coupling, neither edge is a threefold level that lies clear of the other bands, so no split-off energy is given.", "The remaining notes are on the crystal's structure and ground state.", "Its volume ends 9% smaller than in the measured structure from which it began. The calculation leaves out thermal and zero-point expansion."]}, "run_times": {"this_property": ["r²SCAN single point, 2 runs (36 atoms): 7 s (30 k-points) and 13 s (128 k-points) on 16 vCPUs (AMD EPYC).", "r²SCAN single point with band energies, 2 runs (36 atoms, 30 k-points): 12 s (bands at 21 k-points) and 17 s (bands at 112 k-points) on 16 vCPUs.", "r²SCAN+SOC single point with band energies (36 atoms, 30 k-points, with a search for the band edges over many further k-points): 21 s on 16 vCPUs (Intel Xeon).", "Together these used 19 vCPU-minutes."]}}